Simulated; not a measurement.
{"formula": "Ag2SnTe3", "space_group": "Imm2", "property": "Mössbauer parameters", "of": {"nucleus": "119Sn"}, "method": {"name": "r²SCAN+rVV10", "program": "dft", "known_error": "In our tests its isomer shifts missed 27 measured ones by 0.12 mm/s on average, and its splittings were typically a quarter off, and too large for tin(II)."}, "notes": ["The parameters are for atoms at rest. Velocities are for the γ ray of 23.87 keV. The splitting has the sign of eQVzz, for the excited level's tabulated quadrupole moment Q of −132 mb (Stone, IAEA, INDC(NDS)-0833, 2021).", "The isomer shift is against CaSnO₃ or SnO₂, from the density at the nucleus by a straight line that is fitted to the measured shifts of 27 sites. How well it ranks similar crystals hasn't been tested.", "Spin–orbit coupling is left out, which can move the gradients at and beside Sn and Te. In our tests it moved some heavy elements' by next to nothing, and Bi's in Bi₂Se₃ by over half.", "The remaining notes are on the crystal's structure and ground state.", "r²SCAN+rVV10 puts Cu's and Ag's filled d levels too high, so such a compound's gap is typically 0.6 to 1.1 eV too narrow, and can close."], "values": {"sites": {"Sn": {"isomer_shift_mm_per_s": 2.08, "quadrupole_splitting_mm_per_s": 0.89, "Vzz_1e21_V_per_m2": -10.2, "asymmetry": 0.59, "Vzz_axis": "along b"}}}, "structure": {"cell": {"a": 4.559, "b": 13.509, "c": 6.414}, "sites": [["Ag", "4d", 0, 0.3336, 0], ["Sn", "2a", 0, 0, 0.0315], ["Te", "2b", 0, 0.5, 0.2583], ["Te", "4d", 0, 0.1709, 0.2625]], "relaxed_in": "r²SCAN+rVV10", "starting_structure": "a calculated one, made by putting other elements into a structure from the Materials Project or the Crystallography Open Database and relaxing it with the learned potential PET-OMat"}, "ground_state": {"method": "r²SCAN+rVV10", "program": "dft", "energy_above_hull_meV_per_atom": 41, "magnetic_order": "none"}, "notes_on_the_results": {"notes": ["By Löwdin's projections, Sn's valence shell holds 1.44 s and 2.21 p electrons, of which the p orbital along the axis of Vzz holds 0.77 electrons, and the two across it 0.72 each on average. These counts move charge from anions to cations, so they compare only between sites with like neighbours, and to about 0.03 electron. In our tests an imbalance of under 0.2 electron followed the gradient poorly. In a few test crystals an s electron was worth about +3.6 mm/s of shift, and a p electron −0.4."]}, "run_times": {"this_property": ["r²SCAN+rVV10 single point with electric field gradients, 2 runs (6 atoms): 26 s (960 k-points) and 27 s (1,944 k-points) on 16 vCPUs.", "r²SCAN+rVV10 single point (6 atoms, 480 k-points): 41 s on 4 vCPUs (AMD EPYC).", "Together these used 17 vCPU-minutes."]}}